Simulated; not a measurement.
{"property": "segregation of a dopant, solute or vacancy to a planar fault", "host": "Zr", "host_structure": "hcp", "fault": "I2 stacking fault on (0 0 0 1)", "guest": "Y on a site of Zr", "series": ["Guests on sites of Zr at the I2 stacking fault on (0 0 0 1) in hcp Zr"], "definition": "A segregation energy is that of the cell with the guest at a site, less that with it at the reference, 11.6 Å from the fault's middle. A negative one means that the fault binds the guest.", "method": "r²SCAN, with plane waves and PAW, in a fixed periodic cell of 120 sites, in which the faults lie 26 Å apart and the guest 11.2 Å from its images. The learned potential PET-MAD, which knows no charge, relaxed 12 starts, with the guest or its neighbours pushed off each site. r²SCAN relaxed every atom, from each ideal site, keeping each start's symmetry. The plane waves faded out smoothly about a cutoff of 300 eV, with Gaussian smearing of 0.2 eV, and energies are taken to zero width. It was relaxed on 3×3×1 k-points, and its energy is on 6×6×2. The DFT code's search for lower electronic states ran on each final structure, on the coarser mesh, and included magnetic ones. PBEsol and RPBE repeated the main sites as single points on r²SCAN's structures, at 300 and 300 eV. The structures were scaled by 0.986 for PBEsol and 1.007 for RPBE, which brings the pure host to that functional's own volume. There is no spin–orbit coupling, and no vibration or temperature. Neighbours are listed out to 3.89 Å, or to 1.22 times the nearest one's distance if that is more.", "known_errors": "No segregation energy has been checked directly. The changes that they imply in an intrinsic fault's energy missed their check against four measured alloys of Cu and Ag, with 5 to 10% of solute: all fell, as measured, but the median error was 75% (8 mJ/m²), and the three of Cu fell too far. Wider or longer cells, or denser k-meshes, moved the energies of ten substitutional solutes in nonmagnetic elemental metals by 0.005 eV (5%) on average, and at most by 0.02. Larger cells weren't tried in compounds. A search with three times the starts and no symmetry changed one of 13 cases drawn at random, none of them an interstitial, by over 0.01 eV. That was Ni in TiN, by 0.06, which can leave its site in several directions. A metal's expansion is an estimate, corrected by the finer mesh's stress and a guessed stiffness, and can differ by 0.05 Å from its relaxed structure's.", "segregation_energy_on_the_site_nearest_the_fault's_middle_eV": {"r2SCAN": 0.059, "PBEsol": 0.064, "RPBE": 0.057}, "agreement": "The methods agree on the sign. They span 0.007, or 12% of their mean size.", "lowest_site_near_the_fault": {"height_ang": -3.88, "segregation_energy_eV": {"r2SCAN": 0.033, "PBEsol": 0.034, "RPBE": 0.031}}, "sites": [{"height_ang": -1.29, "segregation_energy_eV": {"r2SCAN": 0.059, "PBEsol": 0.064, "RPBE": 0.057}, "r2SCAN": {"without_the_guest": {"stacking": "cubic", "neighbours_ang": "6 Zr at 3.195, 6 Zr at 3.245"}, "neighbours_ang": "3 Zr at 3.247, 2 Zr at 3.292, 7 Zr at 3.301", "move_off_the_site_ang": 0.05, "segregation_on_the_coarser_mesh_eV": 0.032}}, {"height_ang": -3.88, "segregation_energy_eV": {"r2SCAN": 0.033, "PBEsol": 0.034, "RPBE": 0.031}, "r2SCAN": {"without_the_guest": {"stacking": "hexagonal", "neighbours_ang": "6 Zr at 3.195, 6 Zr at 3.245"}, "neighbours_ang": "3 Zr at 3.240, 3 Zr at 3.269, 6 Zr at 3.299", "move_off_the_site_ang": 0.03, "segregation_on_the_coarser_mesh_eV": 0.015}}, {"height_ang": -9.04, "segregation_energy_eV": {"r2SCAN": 0.008}, "r2SCAN": {"without_the_guest": {"stacking": "hexagonal", "neighbours_ang": "6 Zr at 3.185, 6 Zr at 3.245"}, "neighbours_ang": "3 Zr at 3.242, 3 Zr at 3.247, 6 Zr at 3.294", "move_off_the_site_ang": 0.0, "segregation_on_the_coarser_mesh_eV": 0.003}}, {"height_ang": -11.62, "role": "the reference", "stands_at_eV": 0.0, "r2SCAN": {"without_the_guest": {"stacking": "hexagonal", "neighbours_ang": "6 Zr at 3.187, 6 Zr at 3.245"}, "neighbours_ang": "5 Zr at 3.246, 1 Zr at 3.249, 6 Zr at 3.293", "move_off_the_site_ang": 0.0}}], "change_in_the_fault's_energy_for_each_percent_of_those_sites_mJ_per_m2": {"about": "It's an estimate for dilute guests spread at random, with no segregation. One part sums the energies on the 4 atomic planes of Zr nearest the fault, and is uncertain by about 0.6, from the reference alone. The other is from the clean fault's energies in the DFT code under biaxial strains of ±2%, as each per cent changes the lattice by +0.092%, taken as alike along all axes.", "r2SCAN": 4.0, "its_parts": {"from_the_sites": 3.2, "from_the_lattice": 0.8}}, "relaxation_volume_at_the_reference_from_the_cell's_pressure_r2SCAN_ang3": 6.5, "clean_fault_r2SCAN": {"energy_mJ_per_m2": 286, "expansion_along_the_normal_ang": 0.04, "volume_for_each_site_ang3": 23.54}, "perfect_crystal_r2SCAN": {"space_group": "P6_3/mmc (194)", "unstrained_cell_to_which_the_indices_refer": {"a_ang": 3.245, "b_ang": 3.245, "c_ang": 5.155, "alpha": 90.0, "beta": 90.0, "gamma": 120.0}, "bulk_modulus_at_fixed_shape_and_sites_GPa": 95}, "structures_r2SCAN": {"about": "The atoms are those nearest the guest, in Å from it, with z along the fault's normal.", "cell_ang": [[9.734, -5.62, 0.0], [0.0, 11.24, 0.0], [-1.622, -0.937, 25.819]], "at_a_height_of_-1.29_ang": ["Y 0.000 0.000 0.000", "Zr 1.700 -0.983 -2.585", "Zr -0.001 1.964 -2.585", "Zr -1.703 -0.983 -2.585", "Zr 0.013 -1.895 2.692", "Zr -1.634 0.959 2.692", "Zr 1.651 2.857 0.067", "Zr 3.300 0.001 0.067", "Zr -1.650 -2.859 0.066", "Zr 1.648 -2.859 0.066", "Zr -3.301 0.001 0.066", "Zr -1.652 2.857 0.066", "Zr 1.659 0.958 2.692", "Zr 3.203 1.849 -2.540", "Zr -0.001 -3.701 -2.540", "Zr -3.206 1.850 -2.540", "Zr -3.233 -1.867 2.640", "Zr 3.258 -1.866 2.638", "Zr 0.013 3.755 2.638", "Zr 0.003 0.002 -5.086", "Zr -1.611 -0.930 5.236", "Zr 1.637 -0.932 5.236", "Zr 0.012 1.883 5.236", "Zr 4.879 -0.909 -2.546", "Zr 1.652 4.680 -2.546", "Zr 3.227 -3.773 -2.546", "Zr -1.654 4.680 -2.546", "Zr 4.864 2.808 0.021", "Zr -1.604 -4.687 2.648", "Zr -4.861 0.955 2.648"], "at_the_reference": ["Y 0.000 0.000 0.000", "Zr -1.675 -0.967 -2.604", "Zr 1.674 -0.967 -2.604", "Zr 0.000 1.933 -2.604", "Zr 1.672 -0.968 2.611", "Zr -0.002 1.932 2.611", "Zr -1.676 -0.968 2.610", "Zr 1.653 -2.848 0.002", "Zr -1.640 2.855 0.002", "Zr 1.639 2.855 0.002", "Zr 3.293 -0.008 0.002", "Zr -1.653 -2.848 0.001", "Zr -3.293 -0.008 0.001", "Zr 3.226 1.863 -2.581", "Zr 0.000 -3.727 -2.581", "Zr -3.227 1.863 -2.581", "Zr 3.226 1.862 2.588", "Zr -0.002 -3.728 2.588", "Zr -3.230 1.863 2.588", "Zr -0.003 -0.002 5.123", "Zr 0.002 0.001 -5.123", "Zr 4.878 -0.933 -2.587", "Zr 1.631 4.692 -2.587", "Zr 3.248 -3.759 -2.586", "Zr -1.631 4.692 -2.586", "Zr 3.247 -3.760 2.592", "Zr -1.633 4.692 2.592", "Zr -4.881 -0.935 2.592", "Zr -3.250 -3.759 2.592", "Zr 4.866 2.809 0.001"]}, "run_times": ["r²SCAN relaxation of the perfect crystal, in the DFT code (2 atoms): 15 s on 8 vCPUs (AMD EPYC).", "r²SCAN relaxation of a fault, with single points of it and of the perfect crystal, in the DFT code (10 atoms): 122 s on 16 vCPUs (AMD EPYC).", "a search of a guest's sites and forms on the learned potential PET-MAD (120 atoms): 23 s on 16 vCPUs (Intel Xeon).", "r²SCAN runs of the wide cell without a guest, in the DFT code, 2 runs (120 atoms): 64 to 317 s each on 16 vCPUs (AMD EPYC, AMD EPYC 9755).", "r²SCAN relaxation and single point of a guest at one site, in the DFT code, 4 runs (120 atoms): 843 to 1,677 s each on 16 vCPUs (Intel Xeon, Intel Xeon 6975P-C).", "PBEsol search for the perfect crystal's volume, in the DFT code (2 atoms): 27 s on 8 vCPUs (Intel Xeon).", "PBEsol single points on r²SCAN's structures, in the DFT code, 3 runs (120 atoms): 334 to 445 s each on 16 vCPUs (AMD EPYC, Intel Xeon).", "RPBE search for the perfect crystal's volume, in the DFT code (2 atoms): 25 s on 8 vCPUs (Intel Xeon).", "RPBE single points on r²SCAN's structures, in the DFT code, 3 runs (120 atoms): 460 to 1,870 s each on 16 vCPUs (AMD EPYC, Intel Xeon)."]}